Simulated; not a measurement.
{"formula": "Bi2Sn3S6", "space_group": "C2/m", "property": "Mössbauer parameters", "of": {"nucleus": "119Sn"}, "method": {"name": "r²SCAN+rVV10", "program": "dft", "known_error": "In our tests its isomer shifts missed 27 measured ones by 0.12 mm/s on average, and its splittings were typically a quarter off, and too large for tin(II)."}, "notes": ["The parameters are for atoms at rest. Velocities are for the γ ray of 23.87 keV. The splitting has the sign of eQVzz, for the excited level's tabulated quadrupole moment Q of −132 mb (Stone, IAEA, INDC(NDS)-0833, 2021). A site's number counts its element's sites in the structure's order.", "The isomer shift is against CaSnO₃ or SnO₂, from the density at the nucleus by a straight line that is fitted to the measured shifts of 27 sites. How well it ranks similar crystals hasn't been tested.", "Spin–orbit coupling is left out, which can move the gradients at and beside Bi and Sn. In our tests it moved some heavy elements' by next to nothing, and Bi's in Bi₂Se₃ by over half.", "The remaining notes are on the crystal's structure and ground state.", "The ground state's two gaps alone don't show whether spin–orbit coupling has inverted the bands.", "Without spin–orbit coupling, the gap in r²SCAN+rVV10 of a compound of Pb, Bi or Po can be far wider than the real one, as it is in PbTe and Bi₂Te₃.", "With spin–orbit coupling a gap in r²SCAN+rVV10 is usually too narrow, unless the bands are inverted, so it needn't be nearer the real one than the gap without."], "values": {"sites": {"Sn1": {"isomer_shift_mm_per_s": 3.71, "quadrupole_splitting_mm_per_s": -0.55, "Vzz_1e21_V_per_m2": 6.31, "asymmetry": 0.51, "Vzz_axis": "towards a neighbouring S"}, "Sn2": {"isomer_shift_mm_per_s": 3.71, "quadrupole_splitting_mm_per_s": 0.82, "Vzz_1e21_V_per_m2": -9.48, "asymmetry": 0.53, "Vzz_axis": "at 58° to its shortest bond (to S)"}, "Sn3": {"isomer_shift_mm_per_s": 3.57, "quadrupole_splitting_mm_per_s": 1.08, "Vzz_1e21_V_per_m2": -13.0, "asymmetry": 0.06, "Vzz_axis": "towards a neighbouring S"}}, "mean_isomer_shift_mm_per_s": 3.66}, "structure": {"cell": {"a": 13.348, "b": 4.039, "c": 20.783, "beta": 91.71}, "sites": [["Bi", "4i", 0.0964, 0, 0.132], ["Bi", "4i", 0.3565, 0, 0.4507], ["Sn", "4i", 0.0732, 0, 0.3689], ["Sn", "4i", 0.1894, 0, 0.7622], ["Sn", "4i", 0.3648, 0, 0.0487], ["S", "2a", 0, 0, 0], ["S", "2c", 0, 0, 0.5], ["S", "4i", 0.1753, 0, 0.2512], ["S", "4i", 0.252, 0, 0.8892], ["S", "4i", 0.271, 0, 0.5854], ["S", "4i", 0.4451, 0, 0.337], ["S", "4i", 0.4633, 0, 0.1592]], "relaxed_in": "r²SCAN+rVV10", "starting_structure": "a guess, made by putting other elements into another crystal's structure, and relaxing or resizing it with learned potentials"}, "ground_state": {"method": "r²SCAN+rVV10", "program": "dft", "energy_above_hull_meV_per_atom": 43, "magnetic_order": "none"}, "notes_on_the_results": {"notes": ["By Löwdin's projections, Sn1's valence shell holds 1.85 s and 1.68 p electrons, of which the p orbital along the axis of Vzz holds 0.54 electrons, and the two across it 0.57 each on average; Sn2's valence shell holds 1.89 s and 1.62 p electrons, of which the p orbital along the axis of Vzz holds 0.62 electrons, and the two across it 0.50 each on average; Sn3's valence shell holds 1.85 s and 1.72 p electrons, of which the p orbital along the axis of Vzz holds 0.64 electrons, and the two across it 0.54 each on average. These counts move charge from anions to cations, so they compare only between sites with like neighbours, and to about 0.03 electron. In our tests an imbalance of under 0.2 electron followed the gradient poorly. In a few test crystals an s electron was worth about +3.6 mm/s of shift, and a p electron −0.4."]}, "run_times": {"this_property": ["r²SCAN+rVV10 single point with electric field gradients (22 atoms, 80 k-points): 21 s on 16 vCPUs (AMD EPYC).", "r²SCAN+rVV10 single point (22 atoms, 80 k-points): 29 s on 16 vCPUs (AMD EPYC).", "Together these used 13 vCPU-minutes."]}}